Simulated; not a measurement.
{"formula": "C17H16O2S", "space_group": "P-1", "property": "orbital make-up of the electronic states", "method": {"name": "r²SCAN+rVV10, with Löwdin's projections of the states", "program": "our DFT code", "known_error": "In our tests on 61 crystals, our DFT code and VASP agreed within 0.05 eV on a centre and 1 point on a share nine times in ten, but another choice of orbitals often changes a share by 10 to 60% of itself, and typically moves a centre by 0.1 eV, or by 0.3 for an early metal's d and 0.7 for a metal's p."}, "notes": ["Our DFT code projects the states on free atoms' orbitals, made orthogonal by Löwdin's method, and our own script averages over energy, so counts and shares are approximate.", "A shell's centre is the mean energy of the middle 80% of its filled states, over all its element's atoms, and its marks are the means around their 10% and 90% points. Its count includes its share of the bonds, so a formally empty shell has one too.", "Energies are from the valence-band top, and states are counted down to −12 eV. A shell may have gaps between its marks, so its centre is a mean and needn't be a level. Weight in a distant band can pull a mark far out, and the centre too.", "The shares of the highest filled and the lowest empty state are means over any states that are degenerate with them. Those within 0.3 eV can differ, since a flatter band nearby can outweigh that state.", "The rest of the states lies in shells that aren't named, such as most elements' outer s, or in no orbital, as between the atoms.", "The remaining notes are on the crystal's structure and ground state.", "In a crystal of molecules, the gap in r²SCAN+rVV10 was typically 35 to 45% narrower than by G₀W₀ in our tests."], "caution": "Some of these results are doubtful; see the notes after them.", "values": {"filled_shells": {"C 2p": {"electrons_per_atom": 2.9, "centre_eV": -4.56, "lower_mark_eV": -9.1, "upper_mark_eV": -1.1}, "H 1s": {"electrons_per_atom": 0.7, "centre_eV": -5.36, "lower_mark_eV": -9.8, "upper_mark_eV": -2.8}, "O 2p": {"electrons_per_atom": 4.8, "centre_eV": -3.4, "lower_mark_eV": -6.9, "upper_mark_eV": -1.7}, "S 3p": {"electrons_per_atom": 1.7, "centre_eV": -7.3, "lower_mark_eV": -10.8, "upper_mark_eV": -4.4}}, "shares_within_0.3_eV_of_the_valence_band_top_percent": {"C 2p": 94, "O 2p": 2, "H 1s": 2, "the rest": 2}, "shares_within_0.3_eV_of_the_conduction_band_bottom_percent": {"C 2p": 81, "S 3p": 4, "H 1s": 4, "O 2p": 3, "the rest": 8}, "shares_of_the_highest_filled_state_percent": {"C 2p": 95, "O 2p": 2, "H 1s": 1, "the rest": 1}, "shares_of_the_lowest_empty_state_percent": {"C 2p": 81, "S 3p": 4, "H 1s": 3, "O 2p": 3, "the rest": 8}}, "structure": {"cell": {"a": 7.583, "b": 8.841, "c": 10.833, "alpha": 107.89, "beta": 104.08, "gamma": 95.67}, "sites": [["C", "2i", 0.0189, 0.0307, 0.3544], ["C", "2i", 0.0051, 0.8232, 0.6644], ["C", "2i", 0.1259, 0.3972, 0.6897], ["C", "2i", 0.1454, 0.2963, 0.3596], ["C", "2i", 0.1975, 0.0048, 0.3996], ["C", "2i", 0.2126, 0.9323, 0.0246], ["C", "2i", 0.2079, 0.5402, 0.8141], ["C", "2i", 0.2385, 0.3882, 0.9844], ["C", "2i", 0.2522, 0.6995, 0.8307], ["C", "2i", 0.2543, 0.5259, 0.9481], ["C", "2i", 0.296, 0.4073, 0.121], ["C", "2i", 0.3228, 0.2681, 0.4025], ["C", "2i", 0.3269, 0.6799, 0.0463], ["C", "2i", 0.3279, 0.8047, 0.9784], ["C", "2i", 0.3489, 0.123, 0.4229], ["C", "2i", 0.3673, 0.5608, 0.219], ["C", "2i", 0.3841, 0.6987, 0.1826], ["H", "2i", 0.0876, 0.4281, 0.5986], ["H", "2i", 0.0704, 0.8739, 1.0062], ["H", "2i", 0.1012, 0.0594, 0.6646], ["H", "2i", 0.0032, 0.3315, 0.6998], ["H", "2i", 0.1249, 0.4101, 0.3458], ["H", "2i", 0.1844, 0.2689, 0.908], ["H", "2i", 0.2175, 0.8919, 0.416], ["H", "2i", 0.2246, 0.3151, 0.6783], ["H", "2i", 0.2106, 1.0166, 0.9689], ["H", "2i", 0.2716, 1.0005, 0.1325], ["H", "2i", 0.2871, 0.3021, 0.1521], ["H", "2i", 0.4129, 0.5731, 0.3253], ["H", "2i", 0.4424, 0.3577, 0.4189], ["H", "2i", 0.4431, 0.8174, 0.2585], ["H", "2i", 0.4704, 0.8662, 0.9992], ["H", "2i", 0.4886, 0.1022, 0.4543], ["O", "2i", 0.2472, 0.6638, 0.5813], ["O", "2i", 0.3594, 0.937, 0.7584], ["S", "2i", 0.2328, 0.7827, 0.7035]], "relaxed_in": "r²SCAN+rVV10", "starting_structure": "a measured one from the Crystallography Open Database"}, "ground_state": {"method": "r²SCAN+rVV10", "program": "our DFT code", "energy_above_hull_meV_per_atom": 178, "magnetic_order": "none"}, "notes_on_the_results": {"notes": ["What a shell has below the lowest energy that is counted, as in the 2s bands of N, O and F, is left out, so its count can be short. That limit may run through a band here, so the marks and centres of S 3p may depend on it.", "The remaining notes are on the crystal's structure and ground state.", "Its volume ends 8% smaller than in the measured structure from which it began. The calculation leaves out thermal and zero-point expansion."]}, "run_times": {"this_property": ["Our DFT code, r²SCAN+rVV10 single point with density of states (72 atoms, 36 k-points, 336-point k-mesh for the density of states): 3.3 min on 16 vCPUs (AMD EPYC)."]}}